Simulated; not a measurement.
{"formula": "Co2Al5", "space_group": "P6_3/mmc", "property": "the elastic constants, and the bulk, shear and Young's moduli, in a hybrid", "method": {"name": "small strains in a hybrid, starting from the crystal as relaxed in HSEsol", "program": "dft", "run_in": "HSEsol", "as_run": ["The DFT code strained the relaxed crystal in HSEsol. Its stresses are corrected for a coarse k-mesh by runs of r²SCAN. r²SCAN has next to no gap there, so a second coarse mesh checks that correction."], "in_general": "The crystal is strained slightly along each independent direction, in the hybrid that relaxed it and its own magnetic order. Each cell's atoms are relaxed on a coarse k-mesh, and r²SCAN's change of stress on a fine one corrects for that, except in a magnetic or correlated insulator, or where a strain nearly closes r²SCAN's gap. The moduli are Hill's means at 0 K. The DFT code relaxes the crystal and each strained cell's atoms, and gives the stresses. Our own scripts combine them and fit the constants.", "caveats": ["Those differ slightly, which adds to the error of any difference between the runs, and can by itself fail a check."]}, "values": {"bulk_modulus_in_GPa": 148, "shear_modulus_in_GPa": 100, "Young's_modulus_in_GPa": 245}, "structure": {"cell": {"a": 7.542, "c": 7.472}, "sites": [["Co", "2c", "1/3", "2/3", 0.25], ["Co", "6h", 0.8727, 0.7454, 0.25], ["Al", "2a", 0, 0, 0], ["Al", "6h", 0.5333, 0.0666, 0.25], ["Al", "12k", 0.1944, 0.3888, 0.061]], "relaxed_in": "HSEsol", "starting_structure": "a measured one from the Crystallography Open Database"}, "notes_on_the_results": {"notes": ["The DFT code strained the relaxed crystal in HSEsol. Its stresses are corrected for a coarse k-mesh by runs of r²SCAN. r²SCAN has next to no gap there, so a second coarse mesh checks that correction.", "Elastic constants in GPa (atoms relaxed under strains of about 2%, x along a and y in the plane of a and b): C₁₁ = 270, C₁₂ = 99.2, C₁₃ = 73.3, C₃₃ = 303, C₄₄ = 110.", "A polycrystal, by Hill's mean: bulk modulus 148 GPa, shear modulus 100 GPa, Young's modulus 245 GPa, Poisson's ratio 0.22.", "With 64 k-points on the coarse mesh in place of 27, the bulk and shear moduli are 148 and 99.4 GPa, and single strains' stiffnesses move by up to 2%.", "Held at HSEsol's lattice and not its own, and with its atoms relaxed, r²SCAN gives a bulk modulus of 154 GPa and a shear modulus of 101 GPa."], "on_the_method": {"caveats": ["With 64 k-points on the coarse mesh in place of 27, the bulk and shear moduli are 148 and 99.4 GPa, and single strains' stiffnesses move by up to 2%."]}}, "run_times": {"this_calculation": ["r²SCAN relaxation in a fixed cell for the elastic constants, 5 runs (28 atoms, 8×8×8 k-mesh): from 34 s (3 steps) to 2.4 min (5 steps) on 16 vCPUs, summing to 7.3 min.", "HSEsol relaxation in a fixed cell for the elastic constants, 4 runs (28 atoms, 3×3×3 k-mesh): from 2.6 min (4 steps) to 8.8 min (5 steps) on 16 vCPUs, summing to 20 min.", "r²SCAN single point for the elastic constants, 6 runs (28 atoms): from 9 s (3×3×3 k-mesh) to 15 s (4×4×4 k-mesh) on 4 vCPUs (Intel Xeon), summing to 74 s.", "r²SCAN single point for the elastic constants, 2 runs (28 atoms, 4×4×4 k-mesh): 7 to 13 s each on 16 vCPUs.", "r²SCAN single point for the elastic constants, 4 runs (28 atoms, 8×8×8 k-mesh): 11 to 39 s each on 16 vCPUs, summing to 1.7 min.", "HSEsol single point for the elastic constants, 2 runs (28 atoms, 4×4×4 k-mesh): 2.1 to 3.6 min each on 16 vCPUs.", "HSEsol single point for the elastic constants, 2 runs (28 atoms, 4×4×4 k-mesh): 3.3 to 3.5 min each on 32 vCPUs (Intel Xeon).", "Together these used 13 vCPU-hours."]}}